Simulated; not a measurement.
{"formula": "K4LiCu3F12", "space_group": "Im-3m", "property": "effective masses", "method": {"name": "r²SCAN without spin–orbit coupling or phonons, as the bare bands' conductivity masses, averaged over each edge's carriers at 300 K", "program": "The DFT code and BoltzTraP2 26.3.1", "known_error": "We have no test on magnets, whose masses depend strongly on the functional."}, "notes": ["The distance to the next band is the least at one k-point, among the states within 0.1 eV of the edge.", "The masses are averaged over magnetic domains.", "The moments are held in their order, which a real crystal may have lost at 300 K. Another order, even of nearly the same energy, can halve or double a heavy mass.", "The calculated cell is nearly 8 copies of a smaller one. That folds the bands, so the next band can be the same one, brought from another wavevector.", "The remaining notes are on the crystal's structure and ground state.", "r²SCAN can choose the wrong magnetic order, or give one to a crystal that really has none."], "caution": "Some of these results are doubtful; see the notes after them.", "structure": {"cell": {"a": 7.984}, "sites": [["K", "8c", 0.25, 0.25, 0.25], ["Li", "2a", 0, 0, 0], ["Cu", "6b", 0, 0.5, 0.5], ["F", "12d", 0.25, 0, 0.5], ["F", "12e", 0.2629, 0, 0]], "relaxed_in": "r²SCAN", "starting_structure": "a calculated one from the Alexandria database"}, "values": {"electron_mass_mₑ": 0.43, "electron_density_of_states_mass_mₑ": 1.2, "effective_density_of_conduction_states_at_300_K_per_cm3": 3.2e+19, "distance_to_the_next_conduction_band_of_its_spin_eV": 0.4, "hole_mass_mₑ": 0.73, "hole_density_of_states_mass_mₑ": 4.0, "effective_density_of_valence_states_at_300_K_per_cm3": 2e+20, "distance_to_the_next_valence_band_of_its_spin_eV": 0.0}, "ground_state": {"method": "r²SCAN", "program": "dft", "energy_above_hull_meV_per_atom": 0, "magnetic_order": "antiferromagnetic", "kind_of_order_is_decided_in_this_method": false}, "notes_on_the_results": {"notes": ["The gap of these bands, 0.23 eV, is well under HSE06's, 1.14, but HSE06 can overstate the gaps of such compounds, so either may be the nearer.", "The real crystal may be a metal, without these band edges.", "The remaining notes are on the crystal's structure and ground state.", "The magnetic order is undecided, since the states that were compared may fill their orbitals differently.", "In its magnetic order, a distortion strains the crystal by up to 1.8% and shifts atoms by up to 0.06 Å, which is averaged out in the structure that is given.", "Without a U, the gap in r²SCAN of a compound with moments on an open d shell can be several times too narrow."]}, "run_times": {"this_property": ["r²SCAN single point with band energies, 9 runs (40 atoms, 256 k-points, spin-polarised): from 94 s (bands at 20 k-points) to 3.4 min (bands at 248 k-points) on 16 vCPUs (AMD EPYC), summing to 22 min.", "BoltzTraP2, band interpolation and Boltzmann transport (40 atoms, 8 bands, 588 irreducible k-points): 11 s on 4 vCPUs (AMD EPYC).", "Together these used 5.8 vCPU-hours."]}}